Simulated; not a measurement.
{"formula": "Y5Rh2Sn", "space_group": "I4/mcm", "property": "Bader charges", "method": {"name": "r²SCAN, with Bader's analysis of the density", "program": "our DFT code", "known_error": "In our tests on over 100 crystals, our DFT code's and VASP's mean charges of an element differed by 0.01 e in the median, and by about 0.3 e at most, in perchlorates, where our DFT code's match a calculation with all the electrons."}, "notes": ["Sites are numbered by element in the order of the structure's list, and are given only where an element's atoms differ by 0.05 e or more.", "A Bader charge is not an oxidation state: in a salt it's usually smaller, and in an alloy it also counts how the atoms share the space.", "Our own script averages the atoms' charges, and gives any maximum of the density on a bond between two like atoms of a non-metal or metalloid to those atoms.", "Electrons between the atoms, as in an electride, count as an atom's unless the density has a maximum there.", "The values leave out spin–orbit coupling."], "structure": {"cell": {"a": 7.771, "c": 13.45}, "sites": [["Y", "4c", 0, 0, 0], ["Y", "16l", 0.1583, 0.6583, 0.136], ["Rh", "8h", 0.3614, 0.8614, 0], ["Sn", "4a", 0, 0, 0.25]], "relaxed_in": "r²SCAN", "starting_structure": "a calculated one from the Alexandria database"}, "values": {"mean_charges_e": {"Y": 1.4, "Rh": -2.33, "Sn": -2.35}, "charges_of_unlike_sites_e": {"Y1": 1.46, "Y2": 1.39}, "mean_basin_volumes_Å3": {"Y": 18.9, "Rh": 32.0, "Sn": 44.5}}, "ground_state": {"method": "r²SCAN", "program": "our DFT code", "energy_above_hull_meV_per_atom": 33, "magnetic_order": "none"}, "run_times": {"this_property": ["Our DFT code, r²SCAN single point with Bader charges (16 atoms, 245 k-points): 36 s on 4 vCPUs (AMD EPYC)."]}}